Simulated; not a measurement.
{"series": "Capture at the (0/-1) level of v_Si in SiGe, ordered as zinc blende (the real alloy is random), alone and with a neighbouring defect", "what_changes": "the neighbour", "about": "These values are gathered from the members' own records, and the series may have further members that aren't given here. A pair of members is compared in the methods that have both. The methods disagree on it if two put it in opposite orders, each by more than any stated margin, and it's otherwise too close to tell if one is within that margin. Signs are counted likewise. A percentage is null where the mean size is within the margin. Agreement between methods doesn't show that they're right.", "quantities": [{"quantity": "the level above the valence band, in eV", "methods_and_checks": ["DFT, in supercells of 120 to 224 sites, with the screened hybrid HSE06, r²SCAN with 1/ε∞ of exact exchange (DD-r²SCAN), the middle-range hybrid HISS and plain r²SCAN. Each has its own band edges and its own curves, along the line between the two charges' minima. A small v is a vacancy. HSE06's levels passed their lab check, missing 55 measured ones, mostly in Si, Ge and GaN, by 0.13 eV on average (10% of the gap), while HISS's and r²SCAN's failed it. HSE06's differences within a host missed by 0.14 eV, nearly their own mean size, its only three in oxides were about 0.4 eV too shallow, and no gate oxide or silicon nitride was checked."], "members": [{"member": "v_Si", "note": "Its own record has further notes.", "r²SCAN": 0.22}, {"member": "v_Ge–v_Si", "note": "Its own record has further notes."}, {"member": "v_Si–H_i", "note": "Its own record has further notes.", "HSE06": 0.45, "DD-r²SCAN": 0.41, "r²SCAN": 0.27}, {"member": "B_Ge–v_Si", "note": "Its own record has further notes.", "r²SCAN": 0.25}, {"member": "B_Si–v_Si", "note": "Its own record has further notes.", "r²SCAN": 0.24}, {"member": "C_Si–v_Si", "note": "Its own record has further notes. The search for starts, in HSE06 or r²SCAN, met a state well under its own lowest C_Si–v_Si(0), at this charge or another, in which the host had rearranged further or another defect had formed. That state wasn't taken as a start.", "r²SCAN": 0.27}, {"member": "v_Si–O_i", "note": "Its own record has further notes. The search for starts, in HSE06 or r²SCAN, met a state well under its own lowest v_Si–O_i(0), at this charge or another, in which the host had rearranged further or another defect had formed. That state wasn't taken as a start. The search for starts, in HSE06 or r²SCAN, met a state well under its own lowest v_Si–O_i(-1), at this charge or another, in which the host had rearranged further or another defect had formed. That state wasn't taken as a start.", "HISS": 0.65}, {"member": "v_Si–F_i", "note": "Its own record has further notes. The search for starts, in HSE06 or r²SCAN, met a state well under its own lowest v_Si–F_i(0), at this charge or another, in which the host had rearranged further or another defect had formed. That state wasn't taken as a start. The search for starts, in HSE06 or r²SCAN, met a state well under its own lowest v_Si–F_i(-1), at this charge or another, in which the host had rearranged further or another defect had formed. That state wasn't taken as a start.", "HSE06": 0.62, "DD-r²SCAN": 0.56, "r²SCAN": 0.41}, {"member": "P_Ge–v_Si", "note": "Its own record has further notes.", "HISS": 0.63}, {"member": "P_Si–v_Si", "note": "Its own record has further notes. The search for starts, in HSE06 or r²SCAN, met a state well under its own lowest P_Si–v_Si(-1), at this charge or another, in which the host had rearranged further or another defect had formed. That state wasn't taken as a start.", "r²SCAN": 0.31}, {"member": "Ga_Si–v_Si", "note": "Its own record has further notes. The search for starts, in HSE06 or r²SCAN, met a state well under its own lowest Ga_Si–v_Si(-1), at this charge or another, in which the host had rearranged further or another defect had formed. That state wasn't taken as a start.", "DD-r²SCAN": 0.23, "r²SCAN": 0.16}, {"member": "Sn_Ge–v_Si", "note": "Its own record has further notes.", "HISS": 0.65, "r²SCAN": 0.23}, {"member": "Sb_Si–v_Si", "note": "Its own record has further notes. The search for starts, in HSE06 or r²SCAN, met a state well under its own lowest Sb_Si–v_Si(0), at this charge or another, in which the host had rearranged further or another defect had formed. That state wasn't taken as a start. The search for starts, in HSE06 or r²SCAN, met a state well under its own lowest Sb_Si–v_Si(-1), at this charge or another, in which the host had rearranged further or another defect had formed. That state wasn't taken as a start.", "DD-r²SCAN": 0.45, "HISS": 0.65, "r²SCAN": 0.31}]}, {"quantity": "the mean of the two charges' relaxation energies, in eV"}, {"quantity": "the classical barrier to capturing an electron, in eV, where the level is in the gap and the curves give one under 2.5", "methods_and_checks": ["DFT, in supercells of 120 to 224 sites, with the screened hybrid HSE06, r²SCAN with 1/ε∞ of exact exchange (DD-r²SCAN), the middle-range hybrid HISS and plain r²SCAN. Each has its own band edges and its own curves, along the line between the two charges' minima. A small v is a vacancy. These missed their lab check: half of 16 in HSE06 were 0.12 to 2.3 eV where the measured activation energy is under 0.09, so a high one doesn't show that the real capture is slow."], "members": [{"member": "v_Si", "note": "Its own record has further notes. DD-r²SCAN's and r²SCAN's rest on an extended curve."}, {"member": "v_Ge–v_Si", "note": "Its own record has further notes. HSE06's, DD-r²SCAN's and HISS's rest on an extended curve. In HSE06, DD-r²SCAN and HISS v_Ge–v_Si(-1) changes its electronic state on the way to the conduction band, probably as its remaining hole hops to the carrier's atom."}, {"member": "v_Si–H_i", "note": "Its own record has further notes. DD-r²SCAN's and HISS's rest on an extended curve."}, {"member": "B_Ge–v_Si", "note": "Its own record has further notes. HSE06's, DD-r²SCAN's, HISS's and r²SCAN's rest on an extended curve."}, {"member": "B_Si–v_Si", "note": "Its own record has further notes. HSE06's, DD-r²SCAN's and r²SCAN's rest on an extended curve."}, {"member": "C_Si–v_Si", "note": "Its own record has further notes. HSE06's and r²SCAN's rest on an extended curve."}, {"member": "v_Si–O_i", "note": "Its own record has further notes. HSE06's, DD-r²SCAN's and r²SCAN's rest on an extended curve."}, {"member": "v_Si–F_i", "note": "Its own record has further notes. HSE06's, DD-r²SCAN's and r²SCAN's rest on an extended curve."}, {"member": "P_Ge–v_Si", "note": "Its own record has further notes. DD-r²SCAN's rests on an extended curve."}, {"member": "P_Si–v_Si", "note": "Its own record has further notes. HSE06's and r²SCAN's rest on an extended curve."}, {"member": "Ga_Si–v_Si", "note": "Its own record has further notes. HSE06's is not found, as the level stops moving. r²SCAN's rests on an extended curve."}, {"member": "Sn_Ge–v_Si", "note": "Its own record has further notes. HSE06's is 0.5 to 0.9, by where the extension begins. DD-r²SCAN's, HISS's and r²SCAN's rest on an extended curve. In HSE06 the range of the electron's barrier includes an extension from a point at which two orbitals seem to mix, which tends to be too high. In DD-r²SCAN and HISS Sn_Ge–v_Si(-1) changes its electronic state on the way to the conduction band, probably as its remaining hole hops to the carrier's atom."}, {"member": "Sb_Si–v_Si", "note": "Its own record has further notes. HSE06's, DD-r²SCAN's and r²SCAN's rest on an extended curve."}]}, {"quantity": "the classical barrier to capturing a hole, in eV, where the level is in the gap and the curves give one under 2.5"}]}